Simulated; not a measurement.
{"formula": "Cr5S6", "space_group": "P-31c", "property": "band gap", "method": {"name": "HSE06, without phonons or spin–orbit coupling", "program": "dft", "known_error": "In our tests HSE06 and r²SCAN disagreed on which magnets are half-metals, as on Co₂MnSi and Co₂FeSi, and we have no test of one spin's gap against measurement."}, "notes": ["HSE06 exaggerates a metal's splitting of the spins, and can make a half-metal of one that really has no such gap, or no moments.", "The calculation keeps the crystal's symmetry, so it could miss a gap that needs orbitals or charges to order, or atoms to pair.", "The remaining notes are on the crystal's structure and ground state.", "Without a U, r²SCAN can turn an insulating sulfide or selenide with moments into a metal, as r²SCAN did GaV₄S₈ in our tests, though most such metals had no gap in HSE06 either.", "r²SCAN can give a metal moments that are too large, or that the real one lacks, and can choose the wrong order.", "r²SCAN's large moments on Cr made several metals' volumes over 5% too large in our tests."], "caution": "Some of these results are doubtful; see the notes after them.", "values": {"band_gap_eV": 0.0, "gap_of_one_spin_eV": 1.05}, "structure": {"cell": {"a": 6.026, "c": 11.624}, "sites": [["Cr", "2a", 0, 0, 0.25], ["Cr", "2b", 0, 0, 0], ["Cr", "2c", "1/3", "2/3", 0.25], ["Cr", "4f", "1/3", "2/3", -0.0075], ["S", "12i", 0.0093, 0.3382, 0.1195]], "relaxed_in": "r²SCAN", "starting_structure": "a measured one from the Crystallography Open Database"}, "ground_state": {"method": "r²SCAN", "program": "dft", "energy_above_hull_meV_per_atom": 0, "band_gap_eV": 0.0, "magnetic_order": "ferrimagnetic"}, "notes_on_the_results": {"notes": ["The bands touch, cross or nearly do, so any gap is under 0.05 eV.", "The band edges aren't followed once the gap has closed, so how far the bands overlap or have crossed is unknown.", "It is a half-metal in HSE06: the minority spin has a gap of 1.05 eV, with the Fermi level about 0.9 eV above the gap's lower edge.", "HSE06's state is the lower of two that were found with the d or f orbitals filled differently, by 17 meV per atom.", "In r²SCAN it isn't a half-metal.", "The remaining notes are on the crystal's structure and ground state.", "The Cr ions lie on a symmetry axis and, by a rough count from the net moment, may have their d level partly filled, and no run started from a Jahn–Teller distortion that alternates from ion to ion. So r²SCAN could have missed a gap that needs such a distortion, or an order of the orbitals or charges."]}, "run_times": {"this_property": ["HSE06 single point with band energies (22 atoms, 48 k-points, bands at 8 k-points, spin-polarised): 11 min on 16 vCPUs (AMD EPYC).", "HSE06 single point with band energies (22 atoms, 48 k-points, bands at 8 k-points, spin-polarised): 16 min on 32 vCPUs (AMD EPYC).", "PBEsol+U single point, 6 runs (22 atoms, 12 k-points, spin-polarised): 10 to 56 s each on 4 vCPUs (AMD EPYC), summing to 2.3 min.", "PBEsol+U search for the lowest filling of the orbitals (22 atoms, 12 k-points, spin-polarised, light settings): 5.7 min on 4 vCPUs (AMD EPYC).", "Together these used 12 vCPU-hours."]}}